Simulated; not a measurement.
{"material": "amorphous Hf₅₅Al₂₅Si₁₃Ti₇ oxide", "nominal_atomic_percent": {"Al": 8.7, "Hf": 19.13, "O": 65.22, "Si": 4.52, "Ti": 2.43}, "how_its_cells_were_made": "The learned potential PET-MAD-S 1.6 cooled 6 melts of about 99 atoms (starting temperature 3600 to 4300 K) at 80 to 96 K/ps, with its pressure corrected to DFT's, to 45% of their starting temperature, and then to 300 K in a few ps. VASP, in r²SCAN+rVV10 without spin, then relaxed each glass's atoms and volume at 0 K. Springs kept the hot anions from pairing. So fast a quench leaves more disorder than a real glass has, and the composition may really crystallise or unmix.", "cell": "Number 1 of 6. One cell's values scatter about the glass's.", "atoms_in_the_cell": {"Al": 8, "Hf": 19, "O": 64, "Si": 5, "Ti": 2}, "structure": {"method": "A learned potential's quench, last relaxed in r²SCAN+rVV10 by our DFT code.", "cubic_cell_side_angstrom": 10.571, "positions_angstrom": {"Al": [[9.07, 6.6, 0.78], [1.26, 10.53, 9.25], [8.32, 3.96, 3.64], [0.0, 7.93, 9.21], [4.75, 3.42, 7.43], [9.32, 1.72, 7.97], [5.28, 9.54, 9.65], [2.55, 7.73, 0.49]], "Hf": [[0.99, 5.74, 3.23], [7.34, 1.95, 5.66], [6.16, 8.16, 1.41], [3.96, 0.67, 7.1], [8.12, 2.66, 0.35], [2.91, 5.91, 5.87], [9.71, 9.45, 6.64], [8.72, 0.1, 3.32], [8.69, 10.04, 10.41], [8.55, 7.39, 3.82], [4.7, 6.22, 8.85], [3.18, 4.35, 0.06], [3.53, 7.85, 3.3], [3.66, 2.84, 4.39], [5.98, 4.98, 2.01], [2.98, 0.41, 1.61], [6.26, 8.69, 6.61], [6.24, 5.66, 5.65], [1.16, 3.19, 7.56]], "O": [[1.49, 8.44, 9.9], [6.91, 0.32, 4.35], [2.09, 7.03, 2.07], [7.89, 4.15, 9.62], [4.56, 1.08, 3.27], [5.24, 7.83, 10.03], [3.11, 6.31, 10.24], [6.29, 4.52, 7.59], [10.23, 9.71, 8.78], [10.11, 4.19, 3.52], [4.81, 3.88, 3.16], [6.24, 2.04, 0.37], [7.63, 2.52, 7.53], [5.35, 9.92, 7.99], [2.09, 1.98, 3.14], [7.34, 6.54, 1.1], [4.51, 6.8, 4.89], [1.97, 7.05, 4.52], [1.48, 0.34, 0.41], [3.86, 4.38, 8.7], [0.64, 2.43, 5.58], [5.93, 6.93, 7.35], [2.54, 9.7, 3.37], [4.88, 9.91, 5.51], [4.96, 6.76, 2.24], [7.37, 5.65, 3.68], [8.56, 5.45, 7.06], [0.53, 1.44, 8.33], [9.93, 6.45, 5.06], [6.8, 9.64, 0.01], [0.08, 0.57, 3.59], [9.28, 8.06, 10.42], [8.75, 0.68, 1.41], [2.97, 0.98, 5.35], [7.93, 9.05, 7.46], [2.7, 10.47, 8.28], [7.33, 3.85, 5.16], [5.35, 9.14, 3.11], [1.04, 9.65, 5.98], [10.05, 3.11, 0.69], [7.63, 3.72, 2.02], [1.5, 4.61, 1.39], [8.73, 2.13, 3.98], [9.68, 3.48, 7.93], [10.27, 7.4, 7.54], [9.85, 6.64, 2.37], [2.22, 4.41, 4.31], [4.45, 4.49, 5.89], [8.58, 1.18, 9.47], [1.41, 3.89, 9.54], [3.6, 2.38, 0.55], [4.42, 0.21, 10.54], [0.88, 5.17, 6.76], [5.33, 2.1, 5.99], [3.03, 2.7, 7.03], [5.15, 4.81, 0.25], [9.03, 0.76, 6.46], [4.88, 1.97, 8.63], [10.19, 5.69, 10.35], [7.06, 7.56, 5.16], [7.94, 8.84, 2.41], [3.33, 6.8, 7.54], [9.2, 9.14, 4.68], [3.59, 8.91, 1.29]], "Si": [[4.86, 1.76, 10.24], [5.34, 10.46, 4.03], [10.06, 6.03, 6.63], [0.38, 4.31, 0.19], [7.98, 4.11, 7.99]], "Ti": [[1.6, 0.06, 4.64], [0.35, 2.52, 3.87]]}}, "density": {"method": "The volume that VASP's r²SCAN+rVV10 gave after the learned potential's quench.", "known_error": "It was 4% from the measured density (root mean square) in 45 oxide glasses and dense films.", "g_per_cm3": 6.84}, "thermal_conductivity": {"method": "Calculated by the harmonic theory of Allen and Feldman, in r²SCAN+rVV10 without spin, by our plane-wave PAW DFT code. That relaxed the cell's atoms again at its volume, to 0.003 eV/Å, and found its force constants by perturbation theory, at 500 eV and Γ. They were interpolated to 4×4×4 wavevectors, with the long-ranged forces of the Born charges. A mode's diffusivity sums its couplings to the others by the heat flux, and we gave that sum's delta function a Gaussian's standard deviation of 1.3 meV, which is four spacings of the lower half of the modes. The modes have Bose–Einstein statistics, and the structure is frozen at every temperature. Anharmonicity, the long free paths of sound waves, any electrons' heat and a film's interfaces are left out.", "known_error": "It usually reads low, and it failed its check on films. For about 55 bulk oxide glasses at room temperature, it gave a median 0.8 of the measured value, and 0.65 to 1.1 for eight in ten. About a quarter of those were measured as diffusivities, which we multiplied by our own heat capacities. For 19 oxide and nitride films the median was 0.8 too, but that range was 0.5 to 1.6, and it predicted the changes between one laboratory's films no better than assuming none. In–Zn and In–Ga–Zn oxides read 0.45 to 0.75, and no oxide of Hf or Zr could be checked. Other temperatures are nearly unchecked, and the cold values can be much lower still, as Si₃N₄'s was at 100 K.", "at_300_k_w_per_m_k": 0.813, "along_x_y_and_z_at_300_k_w_per_m_k": [0.821, 0.841, 0.778], "by_temperature_w_per_m_k": {"100 K": 0.383, "150 K": 0.537, "200 K": 0.656, "250 K": 0.746, "300 K": 0.813, "400 K": 0.902, "500 K": 0.953, "600 K": 0.985}}, "dielectric_response": {"method": "Perturbation theory in r²SCAN+rVV10 by our DFT code, on a shifted 2×2×2 mesh, with the ions' part from the harmonic modes at Γ. One soft mode can dominate that part in a cell.", "known_error": "These weren't themselves checked against measurements. In 356 oxide cells both constants were a median 2% above those of a method in VASP, whose static constant erred by about 25% against measured oxides. That one was 1.6 to 1.8 times too high for five of nine films with much La or Zr, and only 0.4 to 0.6 of the four highest measured constants, those of Nb₂O₅, SrTa₂O₆, LaLuO₃ and a bismuth borate.", "electronic_dielectric_constant": 3.75, "static_dielectric_constant": 15.4, "mean_born_charges_e": {"Al": 3.03, "Hf": 4.88, "O": -2.23, "Si": 3.57, "Ti": 4.06}}, "run_times": ["r²SCAN+rVV10 relaxation, perturbation theory with a field and Allen–Feldman sums in our DFT code (98 atoms): 613 s on 16 vCPUs (AMD EPYC)."]}